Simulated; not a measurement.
{"formula": "CaFeSi4O10", "space_group": "P4/ncc", "property": "band gap", "method": {"name": "HSE06, without phonons or spin–orbit coupling", "program": "dft", "known_error": "In our tests on 44 magnetic insulators of 3d metals, HSE06 missed the measured gap, mostly an edge of absorption, by 0.7 eV on average, and was usually too wide."}, "notes": ["The least direct gap is taken within one spin.", "Excitations within a partly filled d shell can absorb light far below this gap.", "The remaining notes are on the crystal's structure and ground state.", "r²SCAN+U can choose the wrong magnetic order, or give one to a crystal that really has none."], "caution": "The crystal's structure or ground state is in some doubt; see the notes after the results.", "structure": {"origin_choice": 2, "cell": {"a": 7.393, "c": 15.164}, "sites": [["Ca", "4b", 0.75, 0.25, 0], ["Fe", "4c", 0.25, 0.25, 0.0787], ["Si", "16g", 0.002, 0.0787, 0.3524], ["O", "8f", 0.5437, 0.4563, 0.25], ["O", "16g", -0.0002, 0.6454, 0.4185], ["O", "16g", 0.0005, 0.2038, 0.8726]], "relaxed_in": "r²SCAN+U (U = 2.5 eV on Fe)", "starting_structure": "a calculated one from the Materials Project"}, "values": {"band_gap_eV": 4.32, "gap_type": "between opposite spins", "valence_top_at": "Γ", "conduction_bottom_at": "Γ", "least_direct_gap_eV": 4.57, "least_direct_gap_at": "Γ", "sizes_of_the_largest_moments_within_atomic_spheres_μB": {"Fe": 3.46}}, "ground_state": {"method": "r²SCAN+U", "program": "dft", "energy_above_hull_meV_per_atom": 15, "band_gap_eV": 3.69, "magnetic_order": "ferromagnetic", "kind_of_order_is_decided_in_this_method": false}, "notes_on_the_results": {"notes": ["The valence top is in the minority spin, and the conduction bottom in the other.", "The remaining notes are on the crystal's structure and ground state.", "The magnetic order is undecided, since the lowest states are too close to rank with confidence.", "The gap depends on the order: in r²SCAN+U and on the same k-points, another state, with opposed spins and no net moment, has a gap that is 0.15 eV wider."]}, "run_times": {"this_property": ["HSE06 single point with band energies (64 atoms, 8 k-points, bands at 3 k-points, spin-polarised): 60 s on 32 vCPUs (AMD EPYC)."]}}